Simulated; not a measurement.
{"formula": "Dy2Ti2O7", "space_group": "Fd-3m", "property": "lattice thermal conductivity", "of": {"temperature_K": 300}, "method": {"name": "the phonons' Boltzmann equation with three-phonon, four-phonon and isotope scattering, and wave-like tunnelling between branches, on forces from r²SCAN", "program": "Our DFT code, phono3py 4.13 and FourPhonon 1.3, with our own scripts for the force constants", "known_error": "In our tests near 300 K, some in PBEsol, crystals that were too anharmonic for this method or had imaginary modes came out at 0.3 to 4 times the measured value."}, "notes": ["The crystal is taken as perfectly ordered, and any mixing of its elements on one kind of site, as in a solid solution, would usually lower the conductivity, and greatly if their masses differ widely.", "Wavevectors q are in the reciprocal axes of the conventional cell.", "Our tests of these vibrations against measurement had no crystal with a partly filled 4f shell in the core.", "The remaining notes are on the crystal's structure and ground state.", "A real form can lie above another if it is made at high pressure or temperature. DFT can also misrank two forms, as r²SCAN puts rutile above anatase, and hcp Co above bcc.", "Dy is calculated as trivalent, with its 4f electrons held in the core, so their moment and levels are left out. Its PAW file is pslibrary's, regenerated with an added f projector that was set by agreement with VASP.", "The gap in r²SCAN is usually too narrow, but the 4f levels that are left out, above all Pr's and Tb's, can really lie inside a wide gap, and make the real one narrower still."], "caution": "Some of these results are doubtful; see the notes after them.", "structure": {"origin_choice": 2, "cell": {"a": 10.085}, "sites": [["Dy", "16c", 0, 0, 0], ["Ti", "16d", 0.5, 0.5, 0.5], ["O", "8a", 0.125, 0.125, 0.125], ["O", "48f", 0.4199, 0.125, 0.125]], "relaxed_in": "r²SCAN", "starting_structure": "a calculated one from the Materials Project"}, "values": {"conductivity_W_per_m_K": null}, "ground_state": {"method": "r²SCAN", "program": "our DFT code", "energy_above_hull_meV_per_atom": 14, "magnetic_order_without_4f_moments": "none"}, "notes_on_the_results": {"notes": ["The conductivity isn't settled, since at 300 K the calculated widths of its phonons are on average 21.1% of their frequencies, counting none as over 100%, and we trust this perturbation theory only up to 8%. Without four-phonon scattering, whose calculated rates are unsure once they are so high, the mean width would be 12.9%. The fitted force constants give no imaginary phonon.", "The solution itself came to 1.81 W/(m K), as a mean over directions. That and the figures below may be far off, and count as no values. In our tests, crystals that were too anharmonic mostly came out at 0.4 to 0.9 times their measured conductivities, but CuI at 4 times. The force constants were fitted to the forces in 32 randomly displaced supercells, with Born charges found by perturbation theory in our DFT code with r²SCAN.", "The heat capacity is 2.77 MJ/(m³ K). In displacements as large as classical thermal motion's, the cubic forces are 13% of the harmonic ones. The strongest bonds set that figure, which says little of a loosely held atom. Over all the modes, most of which carry little heat, the phonons' widths are on average 21.1% of their frequencies, and would be 12.9% without four-phonon scattering. Four-phonon collisions make 27% of the scattering of those that carry the heat.", "Half of the heat is carried by phonons below 149 cm⁻¹, and nine tenths below 426, in a spectrum that reaches 808. Half is carried by free paths of over 0.64 nm, in modes that hold 5.5% of the heat capacity. Half is carried by phonons that are faster than 3.1 km/s, and half by those that live longer than 0.18 ps. These medians follow whichever modes still carry the heat, so more scattering can raise them.", "By frequency, in steps of 50 cm⁻¹ from zero, the shares of the heat are 8, 12, 31, 17, 6, 4, 6, 5, 5 and 3%, with 4% above 500. By branch, counted from the lowest at each wavevector, the first 6 carry 1, 2, 2, 3, 4 and 6%, and the other 60 together 82%.", "These are the 8 modes with the largest shares of the heat on this mesh of 343 wavevectors, each with its number of equivalent wavevectors, its frequency, speed and lifetime, and their joint share: branch 6 at q = (1/7, 1/7, 1/7), ×8, 52 cm⁻¹, 5.1 km/s, 1.1 ps, 4.5%; branch 17 at q = (2/7, 2/7, 0), ×12, 173 cm⁻¹, 8.3 km/s, 0.22 ps, 1.9%; branch 2 at q = (1/7, 1/7, 1/7), ×8, 31 cm⁻¹, 3.1 km/s, 1.2 ps, 1.7%; branch 3 at q = (1/7, 1/7, 1/7), ×8, 31 cm⁻¹, 3.1 km/s, 1.2 ps, 1.7%; branch 11 at q = (6/7, 4/7, 0), ×24, 124 cm⁻¹, 5.4 km/s, 0.22 ps, 1.7%; branch 13 at q = (4/7, 2/7, 2/7), ×24, 124 cm⁻¹, 5.3 km/s, 0.21 ps, 1.6%; branch 6 at q = (2/7, 0, 0), ×6, 59 cm⁻¹, 4.3 km/s, 0.83 ps, 1.6%; branch 12 at q = (5/7, 1/7, 1/7), ×24, 124 cm⁻¹, 4.7 km/s, 0.27 ps, 1.6%. The modes nearest Γ also stand for the longer waves that the mesh misses, so their shares, and those of the lowest frequencies, depend on the mesh. The four-phonon rates are sampled at random, so the lifetime and share of a mode that is scattered mostly that way can be far off.", "It would be 15% higher without four-phonon scattering, the same with one isotope of each element, and the same by relaxation times. Tunnelling between modes gives 74% of it, or 1.3 W/(m K), which is left out of the shares of the heat above. In grains of 100 nm, whose walls scatter every phonon, it is 1.80 W/(m K), or 99% as much. That includes 1.3 W/(m K) of tunnelling, which was calculated again with the walls' scattering added to the modes' widths. Of the heat in those grains, tunnelling aside, half is carried below 149 cm⁻¹ and nine tenths below 426, and the lowest three branches carry 5%. Tunnelling isn't calculated again for the mean values without four-phonon scattering and with one isotope of each element, but is held at 1.3 W/(m K).", "By the fitted force constants, the lowest optical mode at Γ is 23 cm⁻¹, with 96% of its kinetic energy on Dy; and the lowest mode of the waves that double the cell, at L, is 26 cm⁻¹, moving the atoms mostly across the wavevector, with 100% of its kinetic energy on Dy. Under 40 cm⁻¹ the fit can be off by tens of cm⁻¹, and can hide a weak instability. A mode can be low because its atoms are heavy, so these shares needn't show which atom is held most loosely.", "At 300 K its phonons are strongly damped. Heat then also shifts their frequencies, which is left out, and can change the value by a third or more. The 4f levels of Dy, which scatter phonons and hold heat in a real crystal, are left out.", "A separate calculation of its harmonic spectrum, by frozen waves, found no imaginary mode at its own wavevectors.", "The remaining notes are on the crystal's structure and ground state.", "The crystal lies 14 meV per atom above another structure of this formula, one from the Materials Project in space group P2_1."]}, "run_times": {"this_property": ["Drawing of randomly displaced supercells: 1 s on 4 vCPUs (AMD EPYC).", "Our DFT code, r²SCAN single point, 24 runs: from 8 s (110 atoms, 2 k-points) to 29 s (110 atoms, 2×2×2 k-mesh) on 16 vCPUs (AMD EPYC), summing to 5.9 min.", "Our DFT code, r²SCAN single point, 12 runs: from 17 s (66 atoms, 4 k-points) to 25 s (88 atoms, 2 k-points) on 4 vCPUs (AMD EPYC), summing to 4.2 min.", "Our DFT code, r²SCAN DFPT permittivity and Born charges with their ground state (22 atoms, 4×4×4 k-mesh, 6×6×6 k-mesh for the field's response in a reduced basis): 2.7 min on 16 vCPUs (AMD EPYC).", "phono3py and FourPhonon, phonon Boltzmann transport with three-phonon scattering and randomly sampled four-phonon processes, after a fit of force constants to given forces (22 atoms, 343 three-phonon q-points): 2.7 min on 16 vCPUs (AMD EPYC).", "Together these used 3.3 vCPU-hours."]}}